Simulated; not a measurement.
{"formula": "Cm2GeCl2", "space_group": "P-3m1", "property": "band gap", "method": {"name": "HSE06, without phonons or spin–orbit coupling, but for the values that name the coupling", "program": "dft", "known_error": "We have no test on such magnets, and in our tests on four magnetic dioxides of actinides HSE06 missed the measured gap by 0.3 eV on average."}, "notes": ["Whether the gap is direct is judged in the zone of the magnetic cell, which is twice as large as the crystal's primitive cell and folds its bands.", "That is with the moments along c, and is only an estimate, since a magnet's band edges may be other states in the two methods.", "The remaining notes are on the crystal's structure and ground state.", "Nearly all the compounds of Cm from which the hull is built are copies of like elements' compounds, so a missing competing phase is likelier than usual.", "r²SCAN+rVV10 can choose the wrong magnetic order, or give one to a crystal that really has none."], "values": {"band_gap_eV": 0.51, "gap_type": "indirect", "least_direct_gap_eV": 0.54, "band_gap_with_spin_orbit_eV": 0.47}, "structure": {"cell": {"a": 4.192, "c": 9.019}, "sites": [["Cm", "2d", "1/3", "2/3", 0.1819], ["Ge", "1a", 0, 0, 0], ["Cl", "2d", "1/3", "2/3", 0.6473]], "relaxed_in": "r²SCAN+rVV10", "starting_structure": "a guess, made by putting other elements into another crystal's structure, with its cell estimated from like compounds, by learned potentials and a fit to DFT's volumes"}, "ground_state": {"method": "r²SCAN+rVV10", "program": "dft", "energy_above_hull_meV_per_atom": 9, "band_gap_eV": 0.37, "band_gap_with_spin_orbit_eV": 0.33, "magnetic_order": "antiferromagnetic"}, "notes_on_the_results": {"notes": ["The gap with spin–orbit coupling is HSE06's, less the 0.04 eV that the coupling takes from the gap in r²SCAN+rVV10 on this structure.", "The coupling changes the ground state's gap by at most a third, and on average narrows its direct gaps by under a third of the least one, so the bands are taken not to be inverted by it."]}, "run_times": {"this_property": ["HSE06 single point with band energies, 2 runs (10 atoms, 36 k-points, bands at 5 k-points, spin-polarised): 4.8 min each on 16 vCPUs (Intel Xeon).", "PBEsol+U single point, 2 runs (10 atoms, 10 k-points, spin-polarised): 8 to 11 s each on 4 vCPUs (Intel Xeon).", "PBEsol+U search for the lowest filling of the orbitals (10 atoms, 10 k-points, spin-polarised, light settings): 9 s on 4 vCPUs (Intel Xeon).", "Together these used 2.6 vCPU-hours."]}}